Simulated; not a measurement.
{"formula": "Eu5Cd2Sb5F", "space_group": "Cmcm", "property": "Mössbauer parameters", "of": {"nucleus": "151Eu"}, "method": {"name": "r²SCAN+rVV10", "program": "dft", "known_error": "In our tests its isomer shifts missed 26 measured ones by 1.3 mm/s on average, of a range of 14."}, "notes": ["The parameters are for atoms at rest. Velocities are for the γ ray of 21.54 keV. The coupling is eQVzz, for the ground level's tabulated quadrupole moment Q of +903 mb (Stone, IAEA, INDC(NDS)-0833, 2021). A site's number counts its element's sites in the structure's order.", "The isomer shift is against EuF₃, from the density at the nucleus by a straight line that is fitted to the measured shifts of 26 sites. It spreads the shifts of Eu(II) about half as widely again as they are measured. For Eu(III) it has held only in oxides and a fluoride. Beside Cl and Br, r²SCAN left that ion partly divalent, and its shift 4 mm/s too low. We haven't compared this nucleus's calculated couplings with measured ones.", "Spin–orbit coupling is left out, which can move the gradients at and beside Eu and Sb. In our tests it moved some heavy elements' by next to nothing, and Bi's in Bi₂Se₃ by over half.", "The gradients are those of the magnetic state, whose order, uneven filling of the orbitals or slight distortion can give a site a gradient or an asymmetry that the structure's symmetry forbids.", "In a metal, Eu that is really trivalent or of intermediate valence can come out too nearly divalent, with a shift that is several mm/s too low.", "Where the asymmetry is near 1, the signs and Vzz's axis say little.", "The remaining notes are on the crystal's structure and ground state.", "r²SCAN puts Eu's filled 4f levels too high, which narrows the gap of a compound of divalent Eu or closes it, and its volume can be 5% too small."], "caution": "The crystal's structure or ground state is in some doubt; see the notes after the results.", "structure": {"cell": {"a": 4.655, "b": 21.529, "c": 14.592}, "sites": [["Eu", "4a", 0, 0, 0], ["Eu", "4c", 0, 0.0937, 0.25], ["Eu", "4c", 0, 0.9004, 0.25], ["Eu", "8f", 0, 0.2697, 0.1206], ["Cd", "8f", 0, 0.3696, 0.5836], ["Sb", "4c", 0, 0.7064, 0.25], ["Sb", "8f", 0, 0.1509, 0.5237], ["Sb", "8f", 0, 0.4978, 0.6499], ["F", "4c", 0, 0.3447, 0.25]], "relaxed_in": "r²SCAN+rVV10", "starting_structure": "a measured one from the Crystallography Open Database"}, "values": {"sites": {"Eu1": {"isomer_shift_mm_per_s": -9.4, "quadrupole_coupling_mm_per_s": 5.74, "Vzz_1e21_V_per_m2": 4.57, "asymmetry": 0.99}, "Eu2": {"isomer_shift_mm_per_s": -11.3, "quadrupole_coupling_mm_per_s": 9.73, "Vzz_1e21_V_per_m2": 7.74, "asymmetry": 0.18, "Vzz_axis": "along c"}, "Eu3": {"isomer_shift_mm_per_s": -12.7, "quadrupole_coupling_mm_per_s": 7.31, "Vzz_1e21_V_per_m2": 5.82, "asymmetry": 0.41, "Vzz_axis": "along b"}, "Eu4": {"isomer_shift_mm_per_s": -10.6, "quadrupole_coupling_mm_per_s": -6.44, "Vzz_1e21_V_per_m2": -5.13, "asymmetry": 0.22, "Vzz_axis": "at 18° to its shortest bond (to F)"}}, "mean_isomer_shift_mm_per_s": -10.9}, "ground_state": {"method": "r²SCAN+rVV10", "program": "dft", "energy_above_hull_meV_per_atom": 0, "magnetic_order": "ferromagnetic", "kind_of_order_is_decided_in_this_method": false}, "notes_on_the_results": {"notes": ["At Eu1 the asymmetry is so near 1 that the quadrupole coupling and Vzz have no sign.", "No hyperfine field is given, since in our tests at Eu and Gd its contact part was 3 to 8 times the whole measured field.", "The remaining notes are on the crystal's structure and ground state.", "The magnetic order is undecided, since the lowest states are too close to rank with confidence.", "Spin–orbit coupling takes the ground state's density of states at the Fermi level from 0.33 to 0.81 per eV per atom. So large a change may come from a sharp peak, and is then unreliable.", "r²SCAN+rVV10 can choose the wrong magnetic order in a metal."]}, "run_times": {"this_property": ["r²SCAN+rVV10 single point with electric field gradients, 2 runs (26 atoms, spin-polarised): 4.8 min (80 k-points) and 7.4 min (144 k-points) on 16 vCPUs."]}}